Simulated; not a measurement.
{"formula": "Ti2Ag", "space_group": "I4/mmm", "property": "relaxed structure and ground state", "method": {"name": "r²SCAN", "program": "VASP 6.6.1", "in_general": "The crystal is relaxed with density functional theory in VASP, a plane-wave PAW code, using r²SCAN, a meta-GGA functional, with spin. DFT starts from a learned potential's guess (PET-MAD or PET-OMat) where that lies near the starting structure, and from the starting structure too where the guess goes far. A few collinear magnetic orders are tried wherever a moment survives, and the relaxation keeps the starting symmetry unless such an order lowers it. All this is at 0 K, for perfectly ordered crystals, without zero-point energy, spin–orbit coupling, a Hubbard U or long-range dispersion forces. VASP gives the energies, forces and stresses, and our own optimiser moves the atoms and the cell, with the stress corrected for the finite cutoff."}, "structure": {"cell": {"a": 2.934, "c": 11.911}, "sites": [["Ti", "4e", 0, 0, 0.3283], ["Ag", "2a", 0, 0, 0]], "relaxed_in": "r²SCAN", "starting_structure": "a calculated one from the Materials Project", "before_relaxation": {"space_group": "I4/mmm", "cell": {"a": 2.945, "c": 11.824}, "sites": [["Ti", "4e", 0, 0, 0.3285], ["Ag", "2a", 0, 0, 0]]}}, "values": {"volume_Å3_per_atom": 17.09, "density_g_per_cm3": 6.6, "formation_energy_eV_per_atom": -0.046, "cohesive_energy_eV_per_atom": 4.11, "band_gap_eV": 0.0, "magnetic_order": "none"}, "notes_on_the_results": {"notes": ["Relaxed Ti₂Ag: space group I4/mmm, 3 atoms in the primitive cell, 17.09 Å³ per atom, 6.60 g/cm³", "Neighbours: Ti has 8 Ti (4 at 2.79 and 4 at 2.93 Å) and 4 Ag at 2.91 Å [cuboctahedron]. Ag has 8 Ti at 2.91 Å and 4 Ag at 2.93 Å [cuboctahedron].", "Formation energy: −0.046 eV per atom, from ω-Ti (space group P6/mmm, lower in r²SCAN than its usual form) and fcc Ag (space group Fm-3m).", "Cohesive energy: 4.11 eV per atom, from free atoms. The elements' own are Ti 4.67, Ag 2.87. These all leave out spin–orbit coupling, which usually lowers a free atom's energy more than a bound one's, and so would probably lower the crystal's cohesive energy by up to about 0.02 eV per atom.", "Magnetism: no moments. No lower state came from starting with parallel spins.", "Band gap (r²SCAN): none, so it is a metal. The density of states at the Fermi level, averaged over about 0.1 eV, is 0.56 per eV per atom."]}, "run_times": {"this_calculation": ["VASP, r²SCAN single point, 3 runs (3 atoms, light settings): from 40 s (512 k-points) to 82 s (512 k-points, spin-polarised) on 4 vCPUs (AMD EPYC), summing to 2.7 min.", "The learned potential PET-OMat, finite-difference Hessian to precondition DFT's relaxation, 2 runs (3 atoms): 13 to 14 s each on 4 vCPUs (Intel Xeon).", "VASP, r²SCAN relaxation (3 atoms, 400 k-points, 2 steps): 80 s on 4 vCPUs (AMD EPYC).", "VASP, r²SCAN relaxation (3 atoms, 2,352 k-points, 3 steps): 2.2 min on 16 vCPUs (AMD EPYC).", "VASP, r²SCAN single point with band energies (3 atoms, 1,125 k-points, bands at 184 k-points): 2.4 min on 4 vCPUs (AMD EPYC).", "Together these used 63 vCPU-minutes."]}}